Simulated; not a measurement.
{"property": "core-level binding energies and their shifts (XPS)", "surface": "bare NiAl(110)", "species": "SiH3 (silyl radical), adsorbed whole. Its Si is bonded to 2 Ni of the surface; 1 of its H is bonded to 1 Ni of the surface.", "structure_from": "r²SCAN+rVV10 in our DFT code relaxed it, after a search with a learned potential. It's the lowest structure found in which the adsorbate stays whole, and its reactions, which may lead lower, weren't searched for. In that functional it lies at -2.77 eV from the clean slab and the free adsorbate.", "series": ["Core levels after adsorption of SiH3 on bare silicides and aluminides, changing the compound"], "slab": "The slab was cut from the bulk crystal, with 4 atomic layers. The lowest 2 are held at the bulk's places. Here its cell has 32 Ni, 32 Al, Si and 3 H in all, on 0.92 nm², which makes 1.08 of the added species per nm².", "definition": "A binding energy is the energy that takes one electron out of that atom's core shell, with the other electrons relaxed and the nuclei held, as in the main line of an X-ray photoelectron spectrum (XPS). It counts from the Fermi level. For a shift from a gas, the clean face's work function is added. A shift is this line less the other, so that a positive one is a higher binding energy. Its initial-state part is the change in the depth of the shell's Kohn–Sham level without a hole, and its final-state part is the rest, which is negative where the hole is better screened. Satellites, multiplets and vibrations are left out.", "method": "Plane-wave PAW DFT in VASP 6.6.1, in r²SCAN, RPBE and PBEsol, all on that one structure, with a cutoff of 450 eV, real-space projectors, Gaussian smearing of 0.15 eV, a Γ-centred 3×3 mesh, and the Coulomb kernel cut off across the vacuum. The PAW files are Ni, Al_GW, Si_GW and H. Each energy is the difference of two self-consistent total energies, with and without the hole (ΔSCF). The hole is spherical and has no spin, and the rest of the core is frozen. The runs have no spin. The electron goes to the Fermi level. Our own classical correction, for a charge and its mirror image with the calculated dipole, takes out the repulsion of the hole's periodic images. Charges are Bader's, from critic2, and count the hole's own. They're only a rough guide to a shift, since a hole makes its atom's basin swell, and the border between two atoms of one element moves easily. So a species' gain of Bader electrons overstates what the hole draws from the slab, most of all where its atom is bonded to the surface. A bond here is a distance within about 0.4 Å of the sum of two covalent radii.", "scale": "The calculation gives only differences, so each functional is made to match one measured line of each element, which no shift depends on: Si 2p3/2 at 107.1 eV in SiH4 gas (our estimate from the 107.3 eV that Ozaki et al., 2016 give for Si 2p, which we take for the doublet's centre); Ni 2p3/2 at 852.8 eV from the Fermi level in NiAl (as given by Hsu et al., 1988); Al 2p3/2 at 72.7 eV from the Fermi level in aluminium (as given by Preobrajenski et al., 2021).", "known_errors": "Our lab check was on faces of metals, clean and with atoms or small molecules. r²SCAN missed 19 measured shifts of the substrate's own top atoms by 0.07 eV on average, or 20% of their mean size (RPBE by 0.06 eV and PBEsol by 0.06 eV), and by 0.1 at most, and had the right sign in 15 of the 15 of 0.2 eV or more. It missed 34 binding energies by 0.20 eV on average, or 0.05% (RPBE by 0.26 eV and PBEsol by 0.27 eV), and by 0.7 at most. In a change of those from one species or surface to another it missed by 0.29 eV, or 23% of the changes' mean size. That met our own marks. It had no case like this one, with such a species on this sort of substrate, so these values' errors may be larger. The scale of Al is set in a metallic crystal, and carries over to other materials less well. On such scales r²SCAN's binding energies of gases were off from measurements by -0.1 to +0.1 eV for Sn, -1.2 to -0.3 eV for Ti, -1.1 to -0.3 eV for Cr, +0.3 to +0.4 eV for Fe and +0.2 to +0.9 eV for Co (at most 0.3%), and no other element was tested. A distance between such a line and another element's has that error too, and shifts between like compounds should be surer. On the molecules by which we chose the PAW files, r²SCAN's shifts differed on average from those of all-electron PySCF, whose whole core relaxes, by 0.18 eV for Si (7%; 6 molecules; 0.11 eV in the final-state part alone), 0.08 eV for Ni (8%; 3 molecules; 0.23 eV in the final-state part alone) and 0.15 eV for Al (6%; 6 molecules; 0.09 eV in the final-state part alone). In tests on Al, Cu or Ru, a line moved by 0.02 eV on average and 0.07 at most with the holes twice as far apart, at the same coverage (6 holes, in PBEsol); by 0.01 eV on average and 0.02 at most with a finer k-mesh (6 holes, in PBEsol); by 0.04 eV on average and 0.14 at most with a cutoff of 600 eV and exact projectors (6 holes, in r²SCAN). At the top of a tall species the holes' distance moved one by 0.11 eV. No thicker slab of a metal was tested. No shift of a surface species from a free molecule was checked against measurements, and such a one also has the error of the face's vacuum level. The lines are for this coverage, and include the field of the species in the other cells. In three PBEsol tests outside metals, a quarter of the coverage moved a line by 0.14 to 0.37 eV, or 14 to 27% of the species' change to the vacuum level. A line also depends on its structure: bonds 0.02 Å shorter moved one molecule's Hf 4f by 0.22 eV.", "substrate": {"about": "Its own lines are of a hole in a supercell of 128 atoms of the bulk crystal, at the slab's calculated lattice. The scales' crystals have lattices of their own, so even a pure metal's line can differ a little from the one that sets its scale.", "binding_energy_eV": {"Ni 2p3/2": {"r²SCAN": 852.87, "RPBE": 852.87, "PBEsol": 852.87}, "Al 2p3/2": {"r²SCAN": 72.42, "RPBE": 72.48, "PBEsol": 72.46}}, "clean_face's_work_function_eV": {"r²SCAN": 4.83, "RPBE": 4.62, "PBEsol": 4.81}, "work_function_with_the_species_in_r²SCAN_eV": 4.71}, "lines": [{"line": "Si 2p3/2", "atom": "Si1", "which_is": "Si in SiH3, bonded to 3 H, and to 2 Ni of the surface", "atoms_like_it_with_itself": 1, "bond_lengths_ang": {"H": [1.49, 1.5, 1.67], "surface Ni": [2.27, 2.36]}, "height_over_the_clean_face's_outermost_heavy_atom_ang": 1.8, "binding_energy_eV": {"r²SCAN": 99.67, "RPBE": 99.72, "PBEsol": 99.75}, "shifts": [{"from": "free SiH4's Si bonded to 4 H", "eV": {"r²SCAN": -2.6, "RPBE": -2.77, "PBEsol": -2.54}, "initial-state_part_in_r²SCAN_eV": 0.97, "final-state_part_in_r²SCAN_eV": -3.57}], "in_r²SCAN": {"bader_charge_without_and_with_the_hole_e": [1.69, 0.61], "species'_gain_of_bader_electrons_with_the_hole": 1.11, "correction_for_the_hole's_images_already_included_eV": -0.01}}, {"line": "Ni 2p3/2", "atom": "Ni2", "which_is": "surface Ni bonded to H, 6 Al and 4 Ni, and to Si of the species", "atoms_like_it_with_itself": 1, "bond_lengths_ang": {"H": [1.59], "Al": [2.5, 2.52, 2.53, 2.53, 2.53, 2.56], "Ni": [2.76, 2.89, 2.93, 2.93], "species Si": [2.36]}, "height_over_the_clean_face's_outermost_heavy_atom_ang": 0.0, "binding_energy_eV": {"r²SCAN": 853.09, "RPBE": 853.06, "PBEsol": 853.06}, "shifts": [{"from": "the substrate's own line", "eV": {"r²SCAN": 0.22, "RPBE": 0.19, "PBEsol": 0.19}, "initial-state_part_in_r²SCAN_eV": 0.29, "final-state_part_in_r²SCAN_eV": -0.07}], "in_r²SCAN": {"bader_charge_without_and_with_the_hole_e": [-1.27, -0.51], "correction_for_the_hole's_images_already_included_eV": 0.0}}, {"line": "Ni 2p3/2", "atom": "Ni3", "which_is": "surface Ni bonded to 6 Al and 4 Ni, and to Si of the species", "atoms_like_it_with_itself": 1, "bond_lengths_ang": {"Al": [2.42, 2.47, 2.49, 2.51, 2.51, 2.52], "Ni": [2.76, 2.83, 2.84, 2.94], "species Si": [2.27]}, "height_over_the_clean_face's_outermost_heavy_atom_ang": -0.1, "binding_energy_eV": {"r²SCAN": 853.14, "RPBE": 853.1, "PBEsol": 853.08}, "shifts": [{"from": "the substrate's own line", "eV": {"r²SCAN": 0.26, "RPBE": 0.22, "PBEsol": 0.21}, "initial-state_part_in_r²SCAN_eV": 0.23, "final-state_part_in_r²SCAN_eV": 0.03}], "in_r²SCAN": {"bader_charge_without_and_with_the_hole_e": [-1.74, -0.92], "correction_for_the_hole's_images_already_included_eV": 0.0}}], "agreement_of_the_functionals": {"shifts_whose_sign_they_agree_on": 3, "shifts_whose_sign_they_disagree_on": 0, "their_mean_span": "0.10 eV, or 10% of the shifts' mean size"}, "clean_face's_top_atoms'_binding_energies_in_r²SCAN_eV": ["Ni bonded to 6 Al and 4 Ni, 0.2 Å deep: 852.50", "Ni bonded to 8 Al and 6 Ni, 2.1 Å deep: 852.83"], "structure": {"about": "In Å, with z along the outward normal. The atoms with lines are numbered, and the rest of the species and the slab's nearest atoms follow.", "cell_ang": [[11.43, 0.0, 0.0], [-5.715, 8.082, 0.0], [0.0, 0.0, 19.0]], "atoms": ["Si1 0.00 0.00 0.00", "Ni2 -1.54 0.05 -1.79", "Ni3 1.22 0.02 -1.92", "H 0.01 -1.20 0.90", "H 0.13 1.16 0.93", "H -1.66 0.08 -0.20", "Al -0.16 0.03 -3.90", "Al 2.71 0.03 -3.89", "Al -0.12 -2.08 -1.88", "Al -3.03 2.07 -1.82", "Al 2.71 -1.99 -1.80", "Al -0.12 2.14 -1.88", "Al 2.71 2.04 -1.81", "Al -2.99 0.03 -3.86", "Al -3.02 -2.00 -1.83", "Ni 1.29 -1.97 -3.92", "Ni 1.29 2.02 -3.92", "Ni -1.58 2.03 -3.90", "Ni -1.58 -1.98 -3.90", "Ni -4.47 0.03 -2.00", "Ni 4.16 0.03 -1.99"]}, "run_times": ["the ground state of a slab in VASP, in PBEsol and then RPBE and then r²SCAN (68 atoms): 861 s on 16 vCPUs (AMD EPYC).", "a core hole of a slab in VASP, in PBEsol and then RPBE and then r²SCAN, 3 runs (68 atoms): 1,109 to 1,186 s each on 16 vCPUs (AMD EPYC)."]}